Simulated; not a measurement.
{"material": "amorphous Si₅₀La₃₀Hf₂₀ oxide", "nominal_atomic_percent": {"Hf": 7.02, "La": 10.53, "O": 64.91, "Si": 17.54}, "how_its_cells_were_made": "The learned potential PET-MAD-S 1.6 cooled 6 melts of about 98 atoms (starting temperature 3900 to 4400 K) at 86 to 98 K/ps, with its pressure corrected to DFT's, to 45% of their starting temperature, and then to 300 K in a few ps. VASP, in r²SCAN+rVV10 without spin, then relaxed each glass's atoms and volume at 0 K. Springs kept the hot anions from pairing. So fast a quench leaves more disorder than a real glass has, and the composition may really crystallise or unmix.", "cells": 6, "density": {"method": "The volume that VASP's r²SCAN+rVV10 gave after the learned potential's quench.", "known_error": "It was 4% from the measured density (root mean square) in 45 oxide glasses and dense films.", "g_per_cm3": 5.0}, "thermal_conductivity": {"method": "Calculated by the harmonic theory of Allen and Feldman, in r²SCAN+rVV10 without spin, by our plane-wave PAW DFT code. That relaxed each cell's atoms again at its volume, to 0.003 eV/Å, and found its force constants by perturbation theory, at 500 eV and Γ. They were interpolated to 4×4×4 wavevectors, with the long-ranged forces of the Born charges. A mode's diffusivity sums its couplings to the others by the heat flux, and we gave that sum's delta function a Gaussian's standard deviation of 1.2 to 1.3 meV, which is four spacings of the lower half of the modes. The modes have Bose–Einstein statistics, and the structure is frozen at every temperature. Anharmonicity, the long free paths of sound waves, any electrons' heat and a film's interfaces are left out.", "known_error": "It usually reads low, and it failed its check on films. For about 55 bulk oxide glasses at room temperature, it gave a median 0.8 of the measured value, and 0.65 to 1.1 for eight in ten. About a quarter of those were measured as diffusivities, which we multiplied by our own heat capacities. For 19 oxide and nitride films the median was 0.8 too, but that range was 0.5 to 1.6, and it predicted the changes between one laboratory's films no better than assuming none. In–Zn and In–Ga–Zn oxides read 0.45 to 0.75, and no oxide of Hf or Zr could be checked. Other temperatures are nearly unchecked, and the cold values can be much lower still, as Si₃N₄'s was at 100 K.", "numerical_tests": "In tests on three to fourteen oxide cells each, other k-points, a higher cutoff or HSE06 moved the value at 300 K by under 2%. Twice the atoms moved Al₂O₃'s by 2%, and SiO₂'s by −1 ± 8%. VASP's force constants, with our own sum, agreed within 3% in two cells.", "cautions": ["Some of these results are doubtful; see the notes after them."], "at_300_k_w_per_m_k": 0.606, "its_standard_error_over_the_cells": 0.01, "by_cell_at_300_k_w_per_m_k": {"1": 0.6, "2": 0.571, "3": 0.568, "4": 0.665, "5": 0.61, "6": 0.622}, "thermal_diffusivity_at_300_k_mm2_per_s": 0.298, "by_temperature_w_per_m_k": {"100 K": 0.333, "150 K": 0.438, "200 K": 0.513, "250 K": 0.566, "300 K": 0.606, "400 K": 0.66, "500 K": 0.692, "600 K": 0.714}, "notes_on_the_results": {"cautions": ["In cells 2 and 5, some interpolated modes away from Γ are imaginary, and are left out."]}}, "minimum_thermal_conductivity": {"method": "Cahill and Pohl's formula, for comparison, with the speeds of sound from Voigt's averages of VASP's r²SCAN+rVV10 elastic constants. For those a learned potential proposed how the ions follow a strain.", "known_error": "For about 75 oxides and nitrides, the value at 300 K was a median 1.0 times the measured one, and 0.7 to 1.6 for eight in ten. Such cells' Young's moduli average about a fifth under the measured ones, so the speeds are probably a tenth low.", "longitudinal_and_transverse_speeds_km_per_s": [4.75, 2.6], "at_300_k_w_per_m_k": 0.87, "at_high_temperature_w_per_m_k": 0.95}, "thermodynamics": {"method": "Our harmonic sums over the same r²SCAN+rVV10 modes of our DFT code, at constant volume.", "known_error": "They weren't checked against measurements. They leave out anharmonicity, expansion, the glass transition and the configurational entropy.", "heat_capacity_j_per_g_k": {"100 K": 0.175, "150 K": 0.255, "200 K": 0.318, "250 K": 0.367, "300 K": 0.406, "400 K": 0.461, "500 K": 0.497, "600 K": 0.52}, "vibrational_entropy_at_300_k_j_per_k_and_mole_of_atoms": 18.8, "zero_point_energy_mev_per_atom": 81.9}, "vibrations": {"method": "Our sums over the same harmonic r²SCAN+rVV10 modes and Allen–Feldman diffusivities of our DFT code, with the cells pooled. A participation ratio is 1 where all atoms share a mode's energy equally.", "known_error": "They weren't checked against measurements. In four cells of various glasses, VASP's wavenumbers agreed within about 5 cm⁻¹ (root mean square). So small a cell describes the lowest band poorly, and overstates a localised mode's participation ratio.", "columns": ["per cent of the modes", "their mean diffusivity in mm²/s", "per cent of the conductivity at 300 K", "their mean participation ratio at Γ", "per cent of the infrared intensity at Γ, by the Born charges of every cell"], "by_wavenumber_per_cm": {"0 to 100": [10.2, 0.531, 26.1, 0.2, 1.1], "100 to 200": [16.8, 0.35, 27.4, 0.34, 5.7], "200 to 300": [14.3, 0.25, 15.5, 0.37, 8.8], "300 to 400": [12.4, 0.24, 11.5, 0.35, 8.5], "400 to 500": [11.5, 0.249, 9.5, 0.35, 12.8], "500 to 600": [8.6, 0.22, 5.4, 0.29, 7.6], "600 to 700": [4.5, 0.13, 1.3, 0.17, 4.8], "700 to 800": [3.4, 0.081, 0.5, 0.12, 3.9], "800 to 900": [3.9, 0.072, 0.4, 0.09, 10.9], "900 to 1000": [7.9, 0.161, 1.4, 0.16, 20.1], "1000 to 1100": [5.1, 0.221, 0.9, 0.14, 12.4], "1100 to 1200": [1.2, 0.143, 0.1, 0.04, 2.7], "1200 to 1300": [0.1, 0.054, 0.0, 0.02, 0.6]}}, "dielectric_response": {"method": "Perturbation theory in r²SCAN+rVV10 by our DFT code, on a shifted 2×2×2 mesh, with the ions' part from the harmonic modes at Γ. One soft mode can dominate that part in a cell, so these are medians over every cell.", "known_error": "These weren't themselves checked against measurements. In 356 oxide cells both constants were a median 2% above those of a method in VASP, whose static constant erred by about 25% against measured oxides. That one was 1.6 to 1.8 times too high for five of nine films with much La or Zr, and only 0.4 to 0.6 of the four highest measured constants, those of Nb₂O₅, SrTa₂O₆, LaLuO₃ and a bismuth borate.", "electronic_dielectric_constant": 3.23, "static_dielectric_constant": 12.7, "mean_born_charges_e": {"Hf": 4.54, "La": 4.08, "O": -2.05, "Si": 3.32}}, "run_times": ["r²SCAN+rVV10 relaxation, perturbation theory with a field and Allen–Feldman sums in our DFT code, 6 runs (97 to 102 atoms): 555 to 625 s each on 16 vCPUs (AMD EPYC)."]}